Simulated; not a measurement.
{"formula": "La4CoPd", "space_group": "C2/c", "property": "relaxed structure and formation energy", "method": {"name": "r²SCAN", "program": "dft", "known_error": "On alloys and other crystals with few anions or none in our tests, it missed measured formation enthalpies by 0.05 eV per atom and volumes by 1.5% on average. Its competing phases and elements may have used any of our builds. Put on one zero, their energies agreed within 0.13 meV per atom in nine of ten, but about one magnetic run in fifty ended in another state."}, "notes": ["A learned potential took the relaxation's first steps, and DFT finished it. No distortion of lower symmetry was looked for, except any that an order of spins or orbitals brings, so the crystal may be unstable against one.", "The hull is built from a list of measured and predicted phases of these elements, in the same method. Most of those were relaxed by a learned potential and then loosely by DFT, which in a few left the potential's cell as it was.", "In our tests the cohesive energies of 22 transition metals missed by 0.4 eV per atom on average, and a compound carries its elements' errors in proportion.", "The states at the Fermi level are averaged over about 0.1 eV.", "A label such as La1 counts that element's sites, in the structure's order.", "Our list of phases has no other structure of this formula, so none was compared.", "r²SCAN puts the magnetic metals Cr, Fe and Co too low in energy beside many of their compounds, so one that has been made can seem unstable, most of all where that element is among its competing phases. In our tests, the formation energies of CoSb, Co₂P, Zr₂Co, HfCo₂, FeGe, FeSi and Cr₃Si lay about 0.1 to 0.2 eV per atom above measured ones, but those of Pt's alloys with Cr or Fe (CrPt₃, FePt, FePt₃ and Fe₃Pt) lay about as far below."], "caution": "Some of these results are doubtful; see the notes after them.", "values": {"formation_energy_eV_per_atom": -0.247, "energy_above_hull_meV_per_atom": 77, "cohesive_energy_eV_per_atom": 4.34, "band_gap_eV": 0.0, "states_at_fermi_level_per_eV_per_atom": 1.09, "unenhanced_sommerfeld_coefficient_mJ_per_K2_per_mol_of_atoms": 2.56, "density_g_per_cm3": 6.58, "volume_Å3_per_atom": 30.3, "magnetic_order": "ferromagnetic", "kind_of_order_is_decided_in_this_method": false, "net_moment_μB_per_formula_unit": 0.23, "dimensions_of_bonding": 3, "is_polar": false, "nearest_neighbours_Å": {"La–Co": 2.58, "La–Pd": 2.96}, "neighbours": {"La1": "1 Co at 2.71 Å, 2 Pd at 2.97 and 3.58 Å and 10 La at 3.65 to 4.25 Å", "La2": "2 Co at 2.58 and 3.07 Å, 2 Pd at 2.96 and 3.22 Å and 7 La at 3.71 to 3.93 Å", "Co": "6 La (2 at 2.58, 2 at 2.71 and 2 at 3.07 Å) [octahedron, uneven bonds, angles 82 to 103°]", "Pd": "8 La at 2.96 to 3.58 Å"}, "lowest_mixture_of_other_formulas": [{"formula": "La7Pd3", "space_group": "P6_3mc", "share_of_atoms": 0.556, "formation_energy_eV_per_atom": -0.534, "structure_is_from": "the Materials Project"}, {"formula": "LaCo", "space_group": "P6_3/mmc", "share_of_atoms": 0.259, "formation_energy_eV_per_atom": -0.07, "structure_is_from": "our own calculations"}, {"formula": "La4Co", "space_group": "I4_1/amd", "share_of_atoms": 0.185, "formation_energy_eV_per_atom": -0.05, "structure_is_from": "Alexandria"}], "energy_above_that_mixture_meV_per_atom": 77}, "structure": {"cell": {"a": 9.131, "b": 14.97, "c": 6.886, "beta": 129.4}, "sites": [["La", "8f", 0.1793, 0.2039, 0.1747], ["La", "8f", 0.2526, 0.4534, 0.2769], ["Co", "4e", 0, 0.0824, 0.25], ["Pd", "4e", 0, 0.611, 0.25]], "relaxed_in": "r²SCAN", "before_relaxation": {"source": "a calculated one from the Alexandria database", "space_group": "C2/c", "cell": {"a": 9.053, "b": 14.897, "c": 6.88, "beta": 127.94}, "sites": [["La", "8f", 0.1616, 0.2011, 0.1526], ["La", "8f", 0.2472, 0.4516, 0.2731], ["Co", "4e", 0, 0.0731, 0.25], ["Pd", "4e", 0, 0.6133, 0.25]]}}, "notes_on_the_results": {"notes": ["Its moments are too faint for the states to be ranked, so the kind of order isn't decided.", "The formation energy is relative to double hcp La, ferromagnetic fcc Co (lower in r²SCAN than its usual form) and fcc Pd (ferromagnetic in r²SCAN, unlike the real metal; the moments lower that metal by about 10 meV per Pd atom).", "DFT often gives a metal weak moments that the real one lacks, so this one's may not be real."]}, "run_times": {"relaxation_and_ground_state": ["The learned potential PET-OMat, first guess at the structure, which DFT may not use (12 atoms): 10 s on 4 vCPUs (AMD EPYC).", "r²SCAN single point (12 atoms, 36 k-points, spin-polarised): 79 s on 4 vCPUs (Intel Xeon).", "r²SCAN single point, 12 runs (12 atoms): from 23 s to 1.9 min (both of those: 144 k-points, spin-polarised, light settings) on 16 vCPUs, summing to 9.8 min.", "r²SCAN relaxation, 2 runs (12 atoms, 120 k-points, spin-polarised): 3.3 min (10 steps) and 3.7 min (11 steps) on 16 vCPUs.", "r²SCAN single point with band energies (12 atoms, 245 k-points, bands at 180 k-points, spin-polarised): 3.9 min on 16 vCPUs (Intel Xeon).", "Together these used 5.6 vCPU-hours."]}}